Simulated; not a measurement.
{"formula": "RbLiThO3", "space_group": "Cmcm", "property": "band gap", "method": {"name": "HSE06, without phonons or spin–orbit coupling, but for the values that name the coupling", "program": "dft", "known_error": "In our tests on crystals other than halides to which it gave 4 to 6 eV, HSE06 missed 14 measured band gaps by 0.4 eV on average, nearly always too narrow, and 28 edges of absorption by as much, either way."}, "notes": ["The change that spin–orbit coupling makes to the gap is from HSE06 made self-consistent with it.", "Coordinates of k are in the reciprocal axes of the conventional cell."], "structure": {"cell": {"a": 3.674, "b": 12.305, "c": 9.233}, "sites": [["Rb", "4c", 0, 0.2645, 0.25], ["Li", "4c", 0, 0.5443, 0.25], ["Th", "4a", 0, 0, 0], ["O", "4c", 0, 0.9629, 0.25], ["O", "8f", 0, 0.3937, 0.5614]], "relaxed_in": "r²SCAN", "starting_structure": "a calculated one from the Alexandria database"}, "values": {"band_gap_eV": 5.27, "gap_type": "indirect", "valence_top_at": "zone-boundary point k = (0.5, 0.5, 0)", "conduction_bottom_at": "Γ", "least_direct_gap_eV": 5.47, "least_direct_gap_at": "Γ", "band_gap_with_spin_orbit_eV": 4.99, "least_direct_gap_with_spin_orbit_eV": 5.17}, "ground_state": {"method": "r²SCAN", "program": "dft", "energy_above_hull_meV_per_atom": 44, "band_gap_eV": 4.4, "band_gap_with_spin_orbit_eV": 4.15, "magnetic_order": "none"}, "run_times": {"this_property": ["HSE06 single point with band energies (12 atoms, 24 k-points, bands at 5 k-points): 15 s on 16 vCPUs (Intel Xeon).", "HSE06 single point (12 atoms, 24 k-points): 10 s on 16 vCPUs (Intel Xeon).", "HSE06+SOC single point (12 atoms, 24 k-points): 34 s on 16 vCPUs (Intel Xeon).", "Together these used 16 vCPU-minutes."]}}